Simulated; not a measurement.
{"formula": "GdVO3", "space_group": "Pnma", "property": "barrier to an ion's migration", "of": {"ion": "Gd", "charge": 3, "mechanism": "vacancy", "path": "the easiest that leads in all three directions"}, "method": {"name": "r²SCAN+U (U = 1 eV on V) in a supercell, on paths from nudged elastic bands in the learned potential PET-OMat", "program": "The DFT code, with UPET 0.3.1 and ASE 3.30 for the paths"}, "notes": ["The barrier is the least energy, above the lowest form of one isolated vacancy, at which the hops that were found join into one network in three directions. The energy to make the vacancy, its binding to other defects, and zero-point motion are left out.", "The potential's own figures and the size corrections come from structures that the learned potential PET-OMat relaxed and DFT didn't. The potential was trained on PBE, and has no notion of charge.", "Each energy has its own size correction, for the strain between the defect and its periodic copies, which the potential finds in a cell of 320 atoms. By a sum over point charges, the charge's interaction with its copies makes the barrier too high by about 1.9 eV divided by the static permittivity, which wasn't calculated.", "The search follows a limited number of forms and hops, and can miss a lower path.", "Fixed settings of the search for hops, unless a run says otherwise: BFGS relaxes the defect's forms to 0.015 eV/Å or for 150 steps, whichever comes first. Each hop is first relaxed halfway along, in up to 5 of the roomiest ways past the atoms in between. Only hops that may bear on a barrier, and a few more, get a band, by one of those ways. Another way gets one only if its middle lies below that band's top, so a lower way can be missed. A band starts with 5 to 9 images between its ends, and has springs of 1 eV/Å² and the improved tangent. FIRE moves it to 0.3 eV/Å or for 25 steps, and then, with its top image climbing and looser limits for the others, to 0.04 eV/Å or for 80 steps. A band that passes a resting place is split there. A top image that hasn't settled is then moved on its own, by BFGS. A hop is given up if its ends relax to other places, if over 0.12 eV/Å is left on its top image, or if an atom jumps over 2.2 Å between images. In a larger cell BFGS relaxes each form and saddle to 0.01 eV/Å or for 110 steps, with a saddle kept from moving along its band. Any band still running 120 minutes into the search is stopped, and so is any relaxation at 180 minutes.", "Fixed settings of DFT's correction of a hop: it takes up to 10 quasi-Newton steps, which start from the potential's force constants and move no atom over 0.2 Å. They end once the next is predicted to change the energy by under 0.02 eV, or 0.06 after the last that is allowed, and that change is added. A saddle whose first forces reach 0.15 eV/Å (rms) is also tested by a step off it, if any step is left.", "The remaining notes are on the crystal's structure and ground state.", "In our tests on oxides, the gap in r²SCAN with a U missed measured ones by 0.5 eV on average, and was about as often too wide as too narrow.", "r²SCAN+U can choose the wrong magnetic order, or give one to a crystal that really has none."], "caution": "Some of these results are doubtful; see the notes after them.", "structure": {"cell": {"a": 5.701, "b": 7.59, "c": 5.331}, "sites": [["Gd", "4c", 0.0675, 0.25, 0.4822], ["V", "4a", 0, 0, 0], ["O", "4c", 0.4626, 0.25, 0.6054], ["O", "8d", 0.1918, 0.5531, 0.6988]], "relaxed_in": "r²SCAN+U (U = 1 eV on V)", "starting_structure": "a calculated one from the Materials Project"}, "values": {"barrier_in_all_three_directions_eV": 3.13, "hops_calculated_in_DFT": [{"between": "two Gd sites", "length_Å": 3.88, "saddle_above_the_lowest_form_eV": 2.88}, {"between": "two Gd sites", "length_Å": 4.03, "direction": "along ⟨101⟩", "saddle_above_the_lowest_form_eV": 3.13}], "neighbours_of_the_moving_ion": {"at_the_limiting_saddle": "4 O at 2.12 to 2.29 Å and 4 V at 2.87 to 2.91 Å", "nearest_other_atom_there": "O at 2.91 Å", "nearest_O_there_had_they_not_moved": "1.57 to 2.31 Å", "nearest_O_when_it_is_on_its_lattice_site": "6 at 2.28 to 2.53 Å"}, "size_correction_in_the_barrier_eV": -0.4, "by_the_learned_potential_alone": {"barrier_in_all_three_directions_eV": 2.98, "energies_along_the_limiting_hop_without_size_correction_eV": [0.05, 0.5, 2.17, 3.39, 2.5, 1.62, 1.06, 0.5, 0.04], "limiting_hop_bows_by_Å": 0.4}}, "ground_state": {"method": "r²SCAN+U", "program": "dft", "energy_above_hull_meV_per_atom": 0, "magnetic_order": "ferrimagnetic"}, "notes_on_the_results": {"notes": ["The supercell has 80 atoms and repeats every 10.7 Å, with the crystal's lattice held. The vacancy is made by removing Gd³⁺, against a uniform background charge, so no polaron goes with it. A real vacancy may take a lower charge than that.", "The supercell's net moment is 73.0 μB with the vacancy at rest, and 73.0 at the saddle, where the moving Gd has 6.7. Each was started from one pattern of spins, and other states of the spins or orbitals, which weren't searched, could shift the barrier. Hops that differ only in the spins of their two sites count as one, so another of them may be lower.", "On the potential's vacancy and saddle, r²SCAN+U found forces of 0.59 eV/Å (rms). Relaxing them in r²SCAN+U moved atoms by up to 0.17 Å. That took 5 steps for the vacancy and 6 steps for the saddle.", "Of 5 candidate hops, the potential has a finished band for 3. With no correction for the cell's size, it has the limiting hop's top at 3.39 eV. The lowest hop that this calculation left to the potential is one of 3.78 Å along ⟨101⟩, with its top at 4.12 eV.", "The easiest path, which crosses the crystal along b, takes 2.88 eV, by a calculation that rests partly on structures which only the potential relaxed.", "For such a defect a potential can be much farther from DFT than for a simple ion in a salt. To the potential this lattice is squeezed, with a mean pressure of 6.4 GPa, which can shift its own values. PET-OMat learned the oxides and fluorides of V with a Hubbard U. PET-OMat takes no spins as input, and learned mostly from parallel ones.", "In the supercell the potential has 3.30 eV for the saddle that limits its own easiest path, and on the same structures, with no atom moved, a second potential, MACE-MPA-0, has 3.03 eV."]}, "run_times": {"this_property": ["The learned potential PET-OMat, relaxations and nudged elastic bands for a vacancy's hops, then single points of the smaller cell in MACE-MPA-0 (79 atoms, at least 3 paths, minima and saddles relaxed again with 319 atoms): 7.3 min on 16 vCPUs (AMD EPYC).", "The learned potential PET-OMat, finite-difference Hessian to precondition DFT's steps, 3 runs (79 atoms): 56 to 64 s each on 4 vCPUs, summing to 3.0 min.", "r²SCAN+U single point, 22 runs (79 atoms, 8 k-points, spin-polarised, charged cell): 71 s to 5.4 min each on 16 vCPUs, summing to 54 min.", "Together these used 17 vCPU-hours."]}}